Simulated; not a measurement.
{"formula": "SrIrO3", "space_group": "Pnma", "property": "dilute substitutional solute", "of": {"solute": "Pt"}, "method": {"name": "r²SCAN supercell, relaxed in a fixed cell and corrected for its strain", "program": "dft", "known_error": "In pure non-magnetic metals, plain r²SCAN missed 22 measured heats of solution by 0.13 eV on average and up to 0.5, 32 changes of volume by 0.6 Å³ and up to 3.8, with transition metals' the worst, and 18 bindings with a vacancy by 0.07 eV and up to 0.2, and all three heats at saturation were 0.3 to 0.7 eV too high; no compound was checked; no magnet was checked in this functional."}, "notes": ["One atom of Pt took the place of one of Ir or Sr or O in a ferromagnetic supercell of 80 atoms that repeats every 11.2 Å, and the atoms were relaxed in the fixed cell. Each of four unlike sites was calculated.", "An element's sites are numbered in the order in which the structure lists them.", "The values leave out spin–orbit coupling.", "The remaining notes are on the crystal's structure and ground state.", "A real form can lie above another if it is made at high pressure or temperature. DFT can also misrank two forms, as r²SCAN puts rutile above anatase, and hcp Co above bcc.", "Without a U, r²SCAN can turn an insulating oxide or halide with moments into a metal.", "r²SCAN can give a metal moments that are too large, or that the real one lacks, and can choose the wrong order."], "caution": "The crystal's structure or ground state is in some doubt; see the notes after the results.", "structure": {"cell": {"a": 5.594, "b": 7.883, "c": 5.581}, "sites": [["Sr", "4c", 0.0381, 0.25, 0.4932], ["Ir", "4a", 0, 0, 0], ["O", "4c", 0.4874, 0.25, 0.5751], ["O", "8d", 0.208, 0.5385, 0.7078]], "relaxed_in": "r²SCAN", "starting_structure": "a calculated one from the Materials Project"}, "values": {"replaces": "Ir", "heat_of_solution_from_its_element_eV": 0.65, "chemical_potential_of_the_replaced_atom_for_that_heat_from_its_element_eV": 0.0, "heat_of_solution_at_saturation_eV": 0.65, "change_of_volume_Å3_per_solute_atom": 1.6}, "ground_state": {"method": "r²SCAN", "program": "dft", "energy_above_hull_meV_per_atom": 50, "magnetic_order": "ferromagnetic"}, "notes_on_the_results": {"notes": ["Its heat of solution on Ir is 0.65 eV, counted from fcc Pt (space group Fm-3m). By these energies the host lies above a mixture of other phases, and so can't grow in equilibrium. The conditions that those would set stand in for its growth, with a chemical potential, counted from the element at 0 K, of 0.00 eV for Ir. The heat would be 3.67 eV on Sr, 4.51 eV on O1 and 4.68 eV on O2. None of the compounds of Pt that were calculated would form first in that growth, so the heat at saturation is the same. The higher the heat at saturation, the less dissolves. The host lies 39 meV per atom above its competing phases of other formulas, and is taken as level with them for the chemical potentials, which is a convention: setting them by the host and some of those phases could move a heat by many times that much.", "With the Pt on Ir, relaxing moves the nearest atoms: 6 O by 0.04 Å outwards. The Pt stays on the site, and as nearest neighbours has 6 O at 2.06 Å. By the cell's stress and the host's bulk modulus, each atom of Pt would swell the crystal by 1.6 Å³, or 13% of a mean atom's volume. The Pt has next to no moment. It changes the crystal's net moment by −0.91 μB.", "On Sr the Pt would change the volume by −5.5 Å³, has a moment of 1.12 μB along the host's, and has 8 O at 2.18 to 2.99 Å. On O1 it would change the volume by +16.3 Å³, ends 0.62 Å off the site, has a moment of 0.13 μB along the host's, and has 2 Ir at 2.34 Å, 3 O at 2.38 to 2.72 Å and 1 Sr at 2.66 Å. On O2 it would change the volume by +16.6 Å³, ends 0.55 Å off the site, has next to no moment, and has 2 O at 2.28 to 2.60 Å, 2 Ir at 2.35 Å and 1 Sr at 2.67 Å.", "No site between the atoms was calculated. Each cell was relaxed again after the Pt had been pushed 0.3 Å off its place, so that no symmetry could hold it. That gained no more than 0.02 eV. A lower form may still have been missed. Zero-point motion and the entropy of vibrations are left out.", "The remaining notes are on the crystal's structure and ground state.", "The crystal lies 50 meV per atom above another structure of this formula, one built by analogy with a form of CaIrO₃, in space group Cmcm.", "The moments vanish in a run with spin–orbit coupling, so the magnetic order that is given may exist only without it."]}, "run_times": {"this_property": ["Choice of a supercell: 2 s on 16 vCPUs (AMD EPYC).", "r²SCAN single point (20 atoms, 576 k-points, spin-polarised): 1.7 min on 4 vCPUs (Intel Xeon 6975P-C).", "r²SCAN single point, 14 runs (spin-polarised): from 33 s (20 atoms, 576 k-points) to 12 min (80 atoms, 144 k-points) on 16 vCPUs (AMD EPYC), summing to 41 min.", "r²SCAN relaxation in a fixed cell, 12 runs (80 atoms, 16 k-points, spin-polarised): from 72 s (4 steps) to 6.0 min (13 steps) on 16 vCPUs (AMD EPYC), summing to 34 min.", "Together these used 20 vCPU-hours.", "Its runs, timed or not, include those on the perfect crystal, but not any shared ones behind its elements' energies and its competing phases."]}}